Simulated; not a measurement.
{"title": "Si in place of Ge, by its depth in H-covered Ge(110)", "sort": "surface segregation", "process": "epitaxy on Ge from the vapour, or its doping, pretreatment or contamination", "equation": "Si (deep) + Ge (shallow) → Si (shallow) + Ge (deep)", "surface": "H-covered Ge(110): unreconstructed. Each dangling bond bears H.", "series": [{"series": "surface segregation, as the face changes (dopant: Si; crystal: Ge; cover: H)", "what_changes": "the face", "here": "(110)"}, {"series": "surface segregation, as the dopant changes (crystal: Ge; face: (110); cover: H)", "what_changes": "the dopant", "here": "Si"}, {"series": "surface segregation, as the crystal changes (dopant: Si; face: (110); cover: H)", "what_changes": "the crystal", "here": "Ge"}, {"series": "surface segregation, as the cover changes (dopant: Si; crystal: Ge; face: (110))", "what_changes": "the cover", "here": "H"}], "method": {"slab": "The slab has 9 atomic layers, and was built at the bulk's r²SCAN+rVV10 lattice constants. Its lowest layer is held, as is the underside's ending of H. The top's reconstruction and cover were chosen, and weren't tested against others. The dopant was relaxed from the lattice's sites. No other form, such as an interstitial, was searched for. For this record DFT relaxed all but the 24 held atoms of the slab's 132 (Ge₁₀₇SiH₂₄), in a periodic cell of 12.00 by 11.31 Å at 90° (1.36 nm²) that is 32.5 Å high.", "dft": "Plane-wave PAW DFT in our DFT code, with a cutoff of 510 eV (around which the plane waves fade out), a 2×2 mesh of k-points shifted from Γ by 0.5 and 0.5 of a step, Gaussian smearing of 0.02 eV and a dipole correction. Structures were converged on r²SCAN+rVV10's own forces, to 0.03 eV/Å unless a doubt says otherwise, by our optimiser, in which a learned potential only chooses the next point. Each energy is then a single point with a search for lower electronic states, magnetic ones included. The values in HSE06-D3(BJ), rev-vdW-DF2, RPBE and ωB97M-V are such single points on r²SCAN+rVV10's structures, and not those methods' own minima or saddles. RPBE has no dispersion term, so can put a state that dispersion binds, as it does a large adsorbed molecule, far too high.", "search": "Each slab was relaxed by DFT from the built lattice, with no search for rebuilt forms, so a lower form may exist."}, "known_errors": ["This sort of step missed our check against measurements. Against 6 measured segregation enthalpies on Si(001) and Ge(001), r²SCAN+rVV10 was off by 0.29 eV on average (53% of their mean size), and too low in 4. On the same structures the error was 0.30 eV (53%) in HSE06-D3(BJ), 0.26 eV (47%) in rev-vdW-DF2, 0.28 eV (51%) in RPBE. Of 9 differences over 0.3 eV between those cases, r²SCAN+rVV10 had the right sign in 8, and was off by 0.39 eV (72%) on average. The references are all one laboratory's, from growth that may not have reached equilibrium, and no compound was checked.", "On our structures, mostly of non-metals, VASP's single points repeated 133 of r²SCAN+rVV10's barriers to 0.008 eV on average (1% of their mean size), and 159 reaction energies to 0.012 eV (1%). A finer k-mesh moved such values by under 0.01 eV on average (under 1%), and by 0.17 eV at most.", "Segregation energies can depend more on the k-mesh than that average, where the dopant gives a carrier. A dopant can also give its carrier to the surface's own states, and its energy then needn't have levelled off by the deep reference's layer.", "Energies are electronic ones, extrapolated to no smearing, with no zero-point, thermal or entropy terms and no spin–orbit coupling. They hold for this slab and coverage, and the slab's size wasn't varied for this case."], "values": [{"quantity": "segregation energy to the top atomic layer", "definition": "The neutral slab's energy with the Si atom there, less that with it in the sixth atomic layer, so it's negative where the shallower site is favoured. There is one Si atom to 136 Å² of the face, so neither state is the dilute bulk's. In a covered site the Si atom starts bonded to that site's H.", "eV": {"r²SCAN+rVV10": -0.16, "HSE06-D3(BJ)": -0.15, "rev-vdW-DF2": -0.16, "RPBE": -0.15, "ωB97M-V": -0.15}, "agreement": "The slab's 4 methods with dispersion agree on the sign, and span 0.01 eV, or 6% of r²SCAN+rVV10's value. RPBE, without dispersion, has the same sign as r²SCAN+rVV10."}, {"quantity": "segregation energy to the second atomic layer", "definition": "As for the value before, at this site.", "eV": {"r²SCAN+rVV10": -0.01, "HSE06-D3(BJ)": -0.02, "rev-vdW-DF2": -0.01, "RPBE": -0.01, "ωB97M-V": -0.01}, "agreement": "The slab's 4 methods with dispersion agree on the sign, and span 0.01 eV."}, {"quantity": "segregation energy to the third atomic layer", "definition": "As for the value before, at this site.", "eV": {"r²SCAN+rVV10": 0.0, "HSE06-D3(BJ)": 0.0, "rev-vdW-DF2": -0.01, "RPBE": -0.01, "ωB97M-V": 0.0}, "agreement": "The slab's 4 methods with dispersion span 0.01 eV."}, {"quantity": "segregation energy to the fourth atomic layer", "definition": "As for the value before, at this site.", "eV": {"r²SCAN+rVV10": 0.0, "HSE06-D3(BJ)": 0.0, "rev-vdW-DF2": 0.0, "RPBE": 0.0, "ωB97M-V": 0.0}, "agreement": "The slab's 4 methods with dispersion span 0.00 eV."}], "states": {"about": "All of these are r²SCAN+rVV10's, unless a key names another method. An atom's number is its place in the cell, and a bonded neighbour is any atom within about 1.3 times the sum of the covalent radii, which at a saddle can be a mere contact. Bader's charges are left out where their basins were doubtful, and on a slab with covalent bonds between like atoms, where their signs can mislead. Löwdin's are on another scale, and are too positive by the electrons that their orbitals miss, as their mean shows. A slab's gap and edges are those of the whole thin slab at its k-points, surface states and underside included, so they aren't the material's own. Those points omit Γ, so they can overstate even the slab's gap, and serve only to compare states. The dipole is the whole cell's, and is positive where its positive end is on top.", "each": [{"state": "Si in the top atomic layer", "formula": "Ge₁₀₇SiH₂₄", "forms_relaxed_by_dft": 1, "bonded_neighbours_Å": {"Si8": "H131 1.50, Ge20 2.39, Ge4 2.39, Ge5 2.39"}, "loewdin_charges_e": {"Si8": 0.22, "mean of all atoms": 0.03}, "gap_eV": {"r²SCAN+rVV10": 1.46, "HSE06-D3(BJ)": 1.82}, "band_edges_from_the_vacuum_eV": {"r²SCAN+rVV10": {"highest_filled": -4.64, "lowest_empty": -3.18}, "HSE06-D3(BJ)": {"highest_filled": -4.79, "lowest_empty": -2.97}}, "dipole_e_Å": 0.01, "positions_Å": "Ge4 2.03 4.28 23.18; Ge5 5.97 4.28 23.18; Si8 4.00 5.65 23.16; Ge20 4.00 7.06 21.23; H131 4.00 6.52 24.38"}, {"state": "Si in the second atomic layer", "formula": "Ge₁₀₇SiH₂₄", "forms_relaxed_by_dft": 1, "bonded_neighbours_Å": {"Si20": "Ge8 2.39, Ge32 2.40, Ge23 2.41, Ge22 2.41"}, "loewdin_charges_e": {"Si20": 0.13, "mean of all atoms": 0.03}, "gap_eV": {"r²SCAN+rVV10": 1.46, "HSE06-D3(BJ)": 1.83}, "band_edges_from_the_vacuum_eV": {"r²SCAN+rVV10": {"highest_filled": -4.65, "lowest_empty": -3.18}, "HSE06-D3(BJ)": {"highest_filled": -4.8, "lowest_empty": -2.97}}, "dipole_e_Å": 0.01, "positions_Å": "Ge8 4.00 5.68 23.14; Si20 4.00 7.08 21.20; Ge22 2.03 8.46 21.21; Ge23 5.97 8.46 21.21; Ge32 4.00 5.68 19.25"}, {"state": "Si in the third atomic layer", "formula": "Ge₁₀₇SiH₂₄", "forms_relaxed_by_dft": 1, "bonded_neighbours_Å": {"Si32": "Ge20 2.40, Ge44 2.41, Ge29 2.41, Ge28 2.41"}, "loewdin_charges_e": {"Si32": 0.13, "mean of all atoms": 0.03}, "gap_eV": {"r²SCAN+rVV10": 1.47, "HSE06-D3(BJ)": 1.83}, "band_edges_from_the_vacuum_eV": {"r²SCAN+rVV10": {"highest_filled": -4.65, "lowest_empty": -3.18}, "HSE06-D3(BJ)": {"highest_filled": -4.8, "lowest_empty": -2.97}}, "dipole_e_Å": 0.01, "positions_Å": "Ge20 4.00 7.05 21.17; Ge28 2.03 4.27 19.22; Ge29 5.97 4.27 19.22; Si32 4.00 5.66 19.22; Ge44 4.00 7.05 17.25"}, {"state": "Si in the fourth atomic layer", "formula": "Ge₁₀₇SiH₂₄", "forms_relaxed_by_dft": 1, "bonded_neighbours_Å": {"Si44": "Ge32 2.41, Ge56 2.41, Ge47 2.41, Ge46 2.41"}, "loewdin_charges_e": {"Si44": 0.14, "mean of all atoms": 0.03}, "gap_eV": {"r²SCAN+rVV10": 1.47, "HSE06-D3(BJ)": 1.84}, "band_edges_from_the_vacuum_eV": {"r²SCAN+rVV10": {"highest_filled": -4.65, "lowest_empty": -3.18}, "HSE06-D3(BJ)": {"highest_filled": -4.8, "lowest_empty": -2.97}}, "dipole_e_Å": 0.01, "positions_Å": "Ge32 4.00 5.68 19.18; Si44 4.00 7.07 17.22; Ge46 2.03 8.46 17.22; Ge47 5.97 8.46 17.22; Ge56 4.00 5.68 15.26"}, {"state": "Si in the sixth atomic layer", "formula": "Ge₁₀₇SiH₂₄", "forms_relaxed_by_dft": 1, "bonded_neighbours_Å": {"Si68": "Ge80 2.41, Ge56 2.41, Ge71 2.41, Ge70 2.41"}, "loewdin_charges_e": {"Si68": 0.14, "mean of all atoms": 0.03}, "gap_eV": {"r²SCAN+rVV10": 1.47, "HSE06-D3(BJ)": 1.84}, "band_edges_from_the_vacuum_eV": {"r²SCAN+rVV10": {"highest_filled": -4.65, "lowest_empty": -3.18}, "HSE06-D3(BJ)": {"highest_filled": -4.8, "lowest_empty": -2.97}}, "dipole_e_Å": 0.01, "positions_Å": "Ge56 4.00 5.68 15.19; Si68 4.00 7.07 13.22; Ge70 2.03 8.46 13.22; Ge71 5.97 8.46 13.22; Ge80 4.00 5.68 11.26"}]}, "run_times": ["r²SCAN+rVV10 relaxation in our DFT code, with the learned potential PET-MAD choosing the steps, 5 runs (132 atoms): 108 to 245 s each on 16 vCPUs (AMD EPYC 9755, AMD EPYC 9R45, Intel Xeon 6975P-C).", "r²SCAN+rVV10 single point in our DFT code, with a search for lower electronic states, 5 runs (132 atoms): 231 to 561 s each on 16 vCPUs (AMD EPYC, Intel Xeon).", "rev-vdW-DF2 single point in our DFT code, with a search for lower electronic states, 5 runs (132 atoms): 184 to 365 s each on 16 vCPUs (AMD EPYC, Intel Xeon).", "RPBE single point in our DFT code, with a search for lower electronic states, 5 runs (132 atoms): 157 to 351 s each on 16 vCPUs (AMD EPYC, Intel Xeon).", "HSE06-D3(BJ) single point in our DFT code, with a search for lower electronic states, 5 runs (132 atoms): 978 to 2,235 s each on 32 vCPUs (AMD EPYC, AMD EPYC 9755, Intel Xeon).", "ωB97M-V single point in our DFT code, with a search for lower electronic states, 5 runs (132 atoms): 2,878 to 6,598 s each on 32 vCPUs (AMD EPYC, AMD EPYC 9755, Intel Xeon)."]}